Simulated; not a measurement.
{"formula": "RbGdHgS3", "space_group": "Cmcm", "property": "magnetic ground state among collinear orders", "method": {"name": "r²SCAN+rVV10", "program": "dft", "known_error": "On compounds whose moments are Gd's in our tests, it told rightly whether a magnet has a net moment or is an antiferromagnet in 74 of 88, and gave a net moment to 14 of the 68 antiferromagnets. Its competing phases and elements may have used any of our builds. Put on one zero, their energies agreed within 0.13 meV per atom in nine of ten, but about one magnetic run in fifty ended in another state."}, "notes": ["The moments are spins alone, and a site's is that within a sphere whose radius is about 0.4 of its atom's shortest bond.", "The values with spin–orbit coupling rest on a further run, with no atom moved and the spins started along c. All the others leave it out.", "The gap in r²SCAN+rVV10 is typically 20 to 30% too narrow, by our tests."], "caution": "Some of these results are doubtful; see the notes after them.", "structure": {"cell": {"a": 4.13, "b": 14.609, "c": 10.701}, "sites": [["Rb", "4c", 0, 0.2624, 0.25], ["Gd", "4a", 0, 0, 0], ["Hg", "4c", 0, 0.5536, 0.25], ["S", "4c", 0, 0.9399, 0.25], ["S", "8f", 0, 0.3737, 0.5425]], "relaxed_in": "r²SCAN+rVV10", "starting_structure": "a calculated one, made by putting other elements into a structure from the Materials Project or the Crystallography Open Database and relaxing it with the learned potential PET-OMat"}, "values": {"magnetic_order": "antiferromagnetic", "kind_of_order_is_decided_in_this_method": true, "net_moment_μB_per_formula_unit": 0.0, "site_moments_μB": {"Gd": [6.96, -6.96]}, "with_spin_orbit": {"sizes_of_spin_moments_μB": {"Gd": 6.94}}, "without_it_on_the_same_k_points": {"sizes_of_spin_moments_μB": {"Gd": 6.96}}, "list_of_orders": [{"order": "the ground state's order (spins opposed in all of the Gd–Gd pairs at 4.13 Å, all at 5.35 Å and half at 7.59 Å)", "energy_meV_per_magnetic_atom": -2.1}, {"order": "spins opposed in all of the Gd–Gd pairs at 4.13 Å, half at 5.35 Å and half at 7.59 Å", "energy_meV_per_magnetic_atom": -1.8}, {"order": "spins opposed in all of the Gd–Gd pairs at 4.13 Å, none at 5.35 Å and half at 7.59 Å", "energy_meV_per_magnetic_atom": -1.5}, {"order": "spins opposed in none of the Gd–Gd pairs at 4.13 Å, all at 5.35 Å and all at 7.59 Å", "energy_meV_per_magnetic_atom": -0.8}, {"order": "parallel spins", "energy_meV_per_magnetic_atom": 0}]}, "ground_state": {"method": "r²SCAN+rVV10", "program": "dft", "energy_above_hull_meV_per_atom": 24}, "notes_on_the_results": {"notes": ["By their coarse meshes of k-points, the list's energies can be several meV off.", "Spins are opposed in all of the Gd–Gd pairs at 4.13 Å and in all at 5.35 Å. The spins form alternating (112) layers, 3.2 Å apart. The pairs that S bridges at over 140° are Gd–S–Gd at 5.35 Å (144°), all opposed.", "This is the lowest state found from nine collinear starts. The list's distances and energies, per Gd, are from rougher runs with fewer k-points, on the structure relaxed from parallel spins. With the full k-points, and relaxed only where that promised a gain, this state lies 2.0 meV per Gd below parallel spins. Relaxing this order promised next to no gain, so its structure is the one to which the parallel start relaxed. The list leaves out further states, from −0.8 up."]}}